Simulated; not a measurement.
{"formula": "YSc5Al3", "space_group": "P6_3/mcm", "property": "a calculation that gave no result", "of": {"calculation": "magnetocrystalline anisotropy", "settings": {"functional": "r2SCAN", "self-consistent": false}}, "method": {"name": "magnetocrystalline anisotropy, for the crystal as relaxed in r²SCAN", "program": "dft"}, "caution": "The crystal's structure or ground state is in some doubt; see the notes after the results.", "structure": {"cell": {"a": 8.566, "c": 6.29}, "sites": [["Y", "2b", 0, 0, 0], ["Sc", "4d", "1/3", "2/3", 0], ["Sc", "6g", 0.3393, 0, 0.25], ["Al", "6g", 0.6659, 0, 0.25]], "relaxed_in": "r²SCAN", "starting_structure": "a calculated one from the Alexandria database"}, "ground_state": {"method": "r²SCAN", "program": "dft", "energy_above_hull_meV_per_atom": 21, "magnetic_order": "ferromagnetic", "kind_of_order_is_decided_in_this_method": false}, "notes_on_the_results": {"notes": ["The anisotropy is not settled, since the spins' response to spin–orbit coupling could not be solved.", "The remaining notes are on the crystal's structure and ground state.", "The magnetic order is undecided, since the lowest states are too close to rank with confidence. DFT often gives a metal weak moments that the real one lacks, so this one's may not be real."]}, "run_times": {"this_calculation": ["r²SCAN single point with force-theorem magnetic anisotropy, stopped by an error (18 atoms, 150 k-points, spin-polarised): 56 s on 16 vCPUs (AMD EPYC)."]}}